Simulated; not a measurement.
{"formula": "SiO2", "space_group": "P6_222", "property": "surface energy and band edges", "of": {"face": "(1 1 -2 2)", "termination": "O, with Si at 0.23 Å beneath it as cut"}, "method": {"name": "r²SCAN on a slab, with HSE06 for the band edges that are marked so", "program": "dft", "known_error": "In our tests on ten faces, ionisation energies were on average 0.4 eV off in HSE06 and 0.8 in r²SCAN, and up to 1.1 and 1.7 too low (MgO), and seven faces' affinities 0.3 and 0.4 eV off on average, and up to 0.9 and 1.2; the surface energy is untested."}, "notes": ["The cut parts groups that share a corner in the crystal, and leaves the bridging O on only one of them. Such a face may bond again in a way that wasn't found, and lie much lower.", "The band edges are the crystal's own, and leave out the face's states in the gap.", "The cut breaks 6.1 Si–O (1.61 Å) bonds per nm², for the two new faces together.", "The slab is bare and stoichiometric. A learned potential (PET-OMat) chose its cut and starting positions, from which r²SCAN relaxed it, with its middle held. A reconstruction may have been missed.", "The remaining notes are on the crystal's structure and ground state.", "A real form can lie above another if it is made at high pressure or temperature. DFT can also misrank two forms, as r²SCAN puts rutile above anatase, and hcp Co above bcc.", "The gap in r²SCAN is typically 20 to 30% too narrow, by our tests."], "caution": "Some of these results are doubtful; see the notes after them.", "structure": {"cell": {"a": 5.06, "c": 5.54}, "sites": [["Si", "3c", 0.5, 0, 0], ["O", "6j", 0.2083, 0.4166, 0.5]], "relaxed_in": "r²SCAN", "starting_structure": "a measured one from the Crystallography Open Database", "slab": {"atoms": 81, "thickness_A": 16.8, "surface_cell": {"a": 7.5, "b": 8.76, "gamma": 90.0}}}, "values": {"surface_energy_J_per_m2": 2.5, "ionisation_energy_eV": 9.05, "electron_affinity_eV": 2.76, "ionisation_energy_hse06_eV": 9.94, "electron_affinity_hse06_eV": 2.44, "gap_at_face_eV": 1.72, "filled_surface_states_above_valence_top_eV": 2.79, "empty_surface_states_below_conduction_bottom_eV": 1.79, "tensile_surface_stress_averaged_over_directions_N_per_m": 1.4, "outer_atoms_move_out_from_slab_middle_A": {"O": -0.28}}, "measured": ["Measured on SiO2 (amorphous): electron affinity 0.9 eV (298 K).", "Measured on SiO2 (amorphous): ionisation energy 9.4 eV.", "Measured on SiO2 (amorphous): mean surface energy 0.26 J/m² (296 K, total surface energy, anhydrous, heat of solution).", "Measured on SiO2 (amorphous): mean surface energy 0.259 J/m² (296 K, heat of solution).", "Measured on SiO2 (phase not stated): mean surface energy 0.307 J/m² (silica)."], "ground_state": {"method": "r²SCAN", "program": "dft", "energy_above_hull_meV_per_atom": 10, "magnetic_order": "none"}, "notes_on_the_results": {"notes": ["The face's states suggest that broken Si–O bonds are left dangling, and a face that rebonds can have a far lower energy and other band edges.", "The gap is wider than any in our tests, so the band edges may be off by more than in those.", "The surface stress isn't converged with thickness: a thinner slab gives 0.5 N/m.", "The remaining notes are on the crystal's structure and ground state.", "The crystal lies 10 meV per atom above another structure of this formula, a measured one (COD 9005017) in space group P3_221."]}, "run_times": {"this_property": ["The learned potential PET-OMat, first guess at the structure, which DFT may not use (9 atoms): 10 s on 4 vCPUs (AMD EPYC).", "The learned potential PET-OMat, screening and relaxations of candidate slabs, 3 runs (at most 128 atoms): from 4.2 min (1 face) to 14 min (12 faces) on 16 vCPUs (AMD EPYC), summing to 25 min.", "r²SCAN relaxation in a fixed cell (90 atoms, 4 k-points, cell with vacuum, 7 steps): 4 s on one H100 GPU.", "r²SCAN relaxation in a fixed cell, 5 runs (cell with vacuum): from 29 s (45 atoms, 16 k-points, 6 steps) to 63 s (126 atoms, 4 k-points, 6 steps) on 16 vCPUs (AMD EPYC), summing to 3.9 min.", "r²SCAN single point, 6 runs (cell with vacuum): from 17 s (45 atoms, 16 k-points) to 40 s (126 atoms, 6 k-points) on 16 vCPUs, summing to 2.5 min.", "r²SCAN single point, 6 runs: from 10 s (18 atoms, 60 k-points) to 38 s (54 atoms, 4 k-points, cell with vacuum) on 4 vCPUs (AMD EPYC), summing to 2.1 min.", "r²SCAN single point with band energies, 3 runs (cell with vacuum): from 49 s (45 atoms, 16 k-points, bands at 26 k-points) to 91 s (126 atoms, 6 k-points, bands at 14 k-points) on 16 vCPUs (AMD EPYC), summing to 3.5 min.", "r²SCAN single point with band energies (9 atoms, 4×4×4 k-mesh, bands at 1 k-point): 7 s on 4 vCPUs (AMD EPYC).", "HSE06 single point with band energies (9 atoms, 4×4×4 k-mesh, bands at 1 k-point): 12 s on 16 vCPUs (AMD EPYC).", "HSE06 single point, 3 runs (cell with vacuum): from 2.7 min (27 atoms, 9 k-points) to 49 min (90 atoms, 4 k-points) on 16 vCPUs (AMD EPYC), summing to 61 min.", "Together these used 26 vCPU-hours and 4 s of an H100.", "These runs were for 3 cuts of its faces together."]}}